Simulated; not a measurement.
{"formula": "Cu5Zn7In", "space_group": "Imm2", "property": "electric field gradients and quadrupole couplings", "method": {"name": "r²SCAN", "program": "dft", "known_error": "In our tests on 74 crystals, 83 quadrupole couplings of various elements lay typically 10% from the measured ones, and within 25% four times in five, though small ones can be far off."}, "notes": ["The gradients are for atoms at rest. Vzz is the tensor's principal value of largest size. A coupling is the size of eQVzz/h, for the isotope's tabulated quadrupole moment Q (Stone, IAEA, INDC(NDS)-0833, 2021). A site's number counts its element's sites in the structure's order.", "Spin–orbit coupling is left out, which can move the gradients at and beside In. In our tests it moved some heavy elements' by next to nothing, and Bi's in Bi₂Se₃ by over half."], "structure": {"cell": {"a": 4.92, "b": 8.566, "c": 8.534}, "sites": [["Cu", "2a", 0, 0, 0], ["Cu", "8e", 0.2487, 0.2496, 0.4765], ["Zn", "2a", 0, 0, 0.4514], ["Zn", "2b", 0, 0.5, 0.0693], ["Zn", "2b", 0, 0.5, 0.3778], ["Zn", "4d", 0, 0.1517, 0.7319], ["Zn", "4d", 0, 0.2124, 0.2238], ["In", "2b", 0, 0.5, 0.7139]], "relaxed_in": "r²SCAN", "starting_structure": "a calculated one from the Alexandria database"}, "values": {"sites": {"Cu1": {"Vzz_1e21_V_per_m2": -5.07, "asymmetry": 0.27, "Vzz_axis": "along b", "isotope": "63Cu", "quadrupole_coupling_size_MHz": 26.9, "highest_NQR_line_MHz": 13.6}, "Cu2": {"Vzz_1e21_V_per_m2": -4.24, "asymmetry": 0.71, "Vzz_axis": "at 21° to its shortest bond (to Cu)", "isotope": "63Cu", "quadrupole_coupling_size_MHz": 22.5, "highest_NQR_line_MHz": 12.2}, "Zn1": {"Vzz_1e21_V_per_m2": -7.01, "asymmetry": 0.33, "isotope": "67Zn", "quadrupole_coupling_size_MHz": 20.7, "highest_NQR_line_MHz": 6.08}, "Zn2": {"Vzz_1e21_V_per_m2": -3.86, "asymmetry": 0.59, "isotope": "67Zn", "quadrupole_coupling_size_MHz": 11.4, "highest_NQR_line_MHz": 3.23}, "Zn3": {"Vzz_1e21_V_per_m2": -3.19, "asymmetry": 0.79, "isotope": "67Zn", "quadrupole_coupling_size_MHz": 9.4, "highest_NQR_line_MHz": 2.57}, "Zn4": {"Vzz_1e21_V_per_m2": -4.64, "asymmetry": 0.12, "isotope": "67Zn", "quadrupole_coupling_size_MHz": 13.7, "highest_NQR_line_MHz": 4.09}, "Zn5": {"Vzz_1e21_V_per_m2": -7.1, "asymmetry": 0.24, "isotope": "67Zn", "quadrupole_coupling_size_MHz": 20.9, "highest_NQR_line_MHz": 6.21}, "In": {"Vzz_1e21_V_per_m2": -1.26, "asymmetry": 0.36, "isotope": "115In", "quadrupole_coupling_size_MHz": 23.4, "highest_NQR_line_MHz": 3.87}}}, "ground_state": {"method": "r²SCAN", "program": "dft", "energy_above_hull_meV_per_atom": 67, "magnetic_order": "none"}, "notes_on_the_results": {"notes": ["By Löwdin's projections, Cu1's d orbitals hold 9.81 electrons, and dxy + dx²−y² − (dxz + dyz)/2 − dz² is +0.01, with z along the axis of Vzz; Cu2's d orbitals hold 9.81 electrons, and dxy + dx²−y² − (dxz + dyz)/2 − dz² is +0.01, with z along the axis of Vzz. These counts move charge from anions to cations, so they compare only between sites with like neighbours, and to about 0.03 electron. A positive imbalance makes Vzz more positive, but uneven p orbitals, which aren't counted, often outweigh it.", "At Zn1, Zn2, Zn3, Zn4, Zn5 and In, a coarser mesh of k-points may change the gradient by up to a quarter, or by 0.04 × 10²¹ V/m² where it is small."]}, "run_times": {"this_property": ["r²SCAN single point with electric field gradients, 2 runs (13 atoms): 37 s (500 k-points) and 79 s (1,215 k-points) on 16 vCPUs (Intel Xeon).", "r²SCAN single point (13 atoms, 500 k-points): 41 s on 16 vCPUs (Intel Xeon).", "Together these used 42 vCPU-minutes."]}}